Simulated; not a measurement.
{"formula": "Rh3Te2", "space_group": "Cmcm", "property": "electric field gradients and quadrupole couplings", "method": {"name": "r²SCAN", "program": "dft", "known_error": "In our tests on 74 crystals, 83 quadrupole couplings of various elements lay typically 10% from the measured ones, and within 25% four times in five, though small ones can be far off."}, "notes": ["The gradients are for atoms at rest. Vzz is the tensor's principal value of largest size. A site's number counts its element's sites in the structure's order.", "Spin–orbit coupling is left out, which can move the gradients at and beside Te. In our tests it moved some heavy elements' by next to nothing, and Bi's in Bi₂Se₃ by over half.", "The remaining notes are on the crystal's structure and ground state.", "A real form can lie above another if it is made at high pressure or temperature. DFT can also misrank two forms, as r²SCAN puts rutile above anatase, and hcp Co above bcc."], "caution": "Some of these results are doubtful; see the notes after them.", "structure": {"cell": {"a": 3.712, "b": 12.534, "c": 7.754}, "sites": [["Rh", "4c", 0, 0.4637, 0.25], ["Rh", "8f", 0, 0.3391, 0.5602], ["Te", "4a", 0, 0, 0], ["Te", "4c", 0, 0.2534, 0.25]], "relaxed_in": "r²SCAN", "starting_structure": "a measured one from the Crystallography Open Database"}, "values": {"sites": {"Rh1": {"Vzz_1e21_V_per_m2": -5.52, "asymmetry": 0.18, "Vzz_axis": "along b (towards a neighbouring Te)"}, "Rh2": {"Vzz_1e21_V_per_m2": -3.99, "asymmetry": 0.79, "Vzz_axis": "towards a neighbouring Rh"}, "Te1": {"Vzz_1e21_V_per_m2": -6.22, "asymmetry": 0.95}, "Te2": {"Vzz_1e21_V_per_m2": -6.46, "asymmetry": 0.08}}}, "ground_state": {"method": "r²SCAN", "program": "dft", "energy_above_hull_meV_per_atom": 36, "magnetic_order": "none"}, "notes_on_the_results": {"notes": ["By Löwdin's projections, Rh1's d orbitals hold 8.50 electrons, and dxy + dx²−y² − (dxz + dyz)/2 − dz² is −0.02, with z along the axis of Vzz; Rh2's d orbitals hold 8.51 electrons, and dxy + dx²−y² − (dxz + dyz)/2 − dz² is −0.09, with z along the axis of Vzz. These counts move charge from anions to cations, so they compare only between sites with like neighbours, and to about 0.03 electron. A positive imbalance makes Vzz more positive, but uneven p orbitals, which aren't counted, often outweigh it.", "At Te1 and Te2, a coarser mesh of k-points may change the gradient by up to a quarter, or by 0.04 × 10²¹ V/m² where it is small.", "Where the asymmetry is near 1, Vzz's sign and axis say little.", "The remaining notes are on the crystal's structure and ground state.", "Another structure of this formula, one from Alexandria in space group P2_1/m, lies 26 meV per atom below the crystal."]}, "run_times": {"this_property": ["r²SCAN single point with electric field gradients, 2 runs (10 atoms): 21 s (1,120 k-points) and 37 s (2,400 k-points) on 16 vCPUs (Intel Xeon).", "r²SCAN single point (10 atoms, 540 k-points): 28 s on 4 vCPUs (AMD EPYC).", "Together these used 17 vCPU-minutes."]}}